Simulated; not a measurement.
{"formula": "Hf2Ga", "space_group": "I4/mcm", "property": "surface energy and work function", "of": {"face": "(1 0 1)", "termination": "Hf, with Ga at 0.40 Å beneath it as cut"}, "method": {"name": "r²SCAN on a slab", "program": "dft", "known_error": "In our r²SCAN tests, work functions were 0.2 eV too low on average and up to 0.7 (37 faces of 16 crystals), and five elements' mean surface energies within 21% of measurement; compounds' are untested."}, "notes": ["The surface stress is rough: in our test on one face of a metal, it went from 0.8 to 1.9 N/m with the mesh and the thickness.", "The cut breaks 31.7 Hf–Hf (2.91 to 3.58 Å), 14.1 Hf–Ga (2.85 Å) and 3.5 Ga–Ga (2.63 Å) bonds per nm², for the two new faces together.", "The slab is bare and stoichiometric. A learned potential (PET-OMat) chose its cut and starting positions, from which r²SCAN relaxed it. A reconstruction may have been missed, and no other thickness was tried.", "The values leave out spin–orbit coupling."], "values": {"surface_energy_J_per_m2": 1.99, "work_function_eV": 3.72, "tensile_surface_stress_averaged_over_directions_N_per_m": 2.2, "outer_atoms_move_out_from_slab_middle_A": {"Hf": -0.2}}, "structure": {"cell": {"a": 6.682, "c": 5.263}, "sites": [["Hf", "8h", 0.1541, 0.6541, 0], ["Ga", "4a", 0, 0, 0.25]], "relaxed_in": "r²SCAN", "starting_structure": "a measured one from the Crystallography Open Database", "slab": {"atoms": 24, "thickness_A": 16.5, "surface_cell": {"a": 5.41, "b": 5.41, "gamma": 76.3}}}, "ground_state": {"method": "r²SCAN", "program": "dft", "energy_above_hull_meV_per_atom": 0, "magnetic_order": "none"}, "run_times": {"this_property": ["The learned potential PET-OMat, first guess at the structure, which DFT may not use (6 atoms): 10 s on 4 vCPUs (Intel Xeon).", "The learned potential PET-OMat, screening and relaxations of candidate slabs, 3 runs (at most 112 atoms): from 34 s (1 face) to 3.6 min (13 faces) on 16 vCPUs, summing to 4.7 min.", "r²SCAN relaxation in a fixed cell (24 atoms, 49 k-points, cell with vacuum, 6 steps): 81 s on 16 vCPUs (AMD EPYC).", "r²SCAN relaxation in a fixed cell (18 atoms, 49 k-points, cell with vacuum, 5 steps): 2.6 min on 4 vCPUs (Intel Xeon Platinum 8375C).", "r²SCAN single point, 4 runs: from 70 s (6 atoms, 1,600 k-points) to 2.7 min (18 atoms, 121 k-points, cell with vacuum) on 4 vCPUs, summing to 8.1 min.", "r²SCAN relaxation in a fixed cell, 2 runs (cell with vacuum): 44 s (30 atoms, 42 k-points, 5 steps) and 3.7 min (60 atoms, 21 k-points, 7 steps) on 16 vCPUs (Intel Xeon).", "r²SCAN single point, 3 runs: from 82 s (30 atoms, 99 k-points, cell with vacuum) to 7.6 min (60 atoms, 55 k-points, cell with vacuum) on 16 vCPUs (Intel Xeon), summing to 10 min.", "r²SCAN single point (6 atoms, 1,980 k-points): 2.6 min on 4 vCPUs (Intel Xeon).", "Together these used 6.5 vCPU-hours.", "These runs were for 4 cuts of its faces together."]}}